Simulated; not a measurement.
{"formula": "Rb2Sr2NpO6", "space_group": "C2/m", "property": "band gap", "method": {"name": "HSE06, without phonons or spin–orbit coupling", "program": "dft", "known_error": "We have no test on such magnets, and in our tests on four magnetic dioxides of actinides HSE06 missed the measured gap by 0.3 eV on average."}, "notes": ["Spin–orbit coupling, which is left out, splits a partly filled f shell, and may change this gap markedly.", "Coordinates of k are in the reciprocal axes of the conventional cell.", "The remaining notes are on the crystal's structure and ground state.", "A partly filled 5f shell has several states in r²SCAN, and a calculation can end in one that is up to 0.1 eV per atom above the lowest, with another gap and another ranking of the magnetic orders.", "The ground state's moments on neptunium are the spins alone, without the orbital moments that spin–orbit coupling brings. The real moments on neptunium, and their order, may be quite different, or they may vanish.", "r²SCAN puts the filled 5f levels of neptunium too high and the empty ones too low, so the real gap may be much wider than r²SCAN's, as it was by 1.5 to 2 eV in our tests of three dioxides.", "r²SCAN can choose the wrong magnetic order, or give one to a crystal that really has none."], "caution": "The crystal's structure or ground state is in some doubt; see the notes after the results.", "values": {"band_gap_eV": 4.34, "gap_type": "direct", "valence_top_at": "Γ", "conduction_bottom_at": "Γ", "least_direct_gap_eV": 4.34, "band_gap_with_spin_orbit_eV": null}, "structure": {"cell": {"a": 6.321, "b": 10.644, "c": 6.867, "beta": 107.45}, "sites": [["Rb", "4g", 0, 0.1709, 0], ["Sr", "4h", 0, 0.337, 0.5], ["Np", "2c", 0, 0, 0.5], ["O", "4i", 0.2162, 0, 0.3245], ["O", "8j", 0.1939, 0.1447, 0.6698]], "relaxed_in": "r²SCAN", "starting_structure": "a calculated one from the Alexandria database"}, "ground_state": {"method": "r²SCAN", "program": "dft", "energy_above_hull_meV_per_atom": 13, "band_gap_eV": 2.25, "band_gap_with_spin_orbit_eV": 1.92, "magnetic_order": "ferromagnetic", "kind_of_order_is_decided_in_this_method": false}, "notes_on_the_results": {"notes": ["Both edges belong to the majority spin.", "The conduction bands are as low at the zone-boundary point k = (0, 1, 0), to within 0.01 eV.", "HSE06 with spin–orbit coupling isn't set up here for magnets. The change that the coupling makes in r²SCAN would leave a gap of 4.00 eV, but what it does to this partly filled shell there needn't hold in HSE06.", "The remaining notes are on the crystal's structure and ground state.", "The magnetic order is undecided, since the lowest states are too close to rank with confidence."]}, "run_times": {"this_property": ["HSE06 single point with band energies, 2 runs (11 atoms, 36 k-points, bands at 3 k-points, spin-polarised): 90 s to 2.9 min each on 16 vCPUs.", "PBEsol+U single point, 2 runs (11 atoms, 18 k-points, spin-polarised): 13 to 14 s each on 4 vCPUs (Intel Xeon).", "PBEsol+U search for the lowest filling of the orbitals (11 atoms, 18 k-points, spin-polarised, light settings): 1.7 min on 4 vCPUs (Intel Xeon).", "Together these used 78 vCPU-minutes."]}}